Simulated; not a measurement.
{"property": "how strain changes a point defect's energies", "host": "fcc Al", "formula": "Al", "defect": "Mg on a site of Al", "symbol": "Mg_Al", "method": "Plane-wave PAW DFT, in a supercell of 108 sites with 8×8×8 k-points, Methfessel–Paxton smearing of 0.2 eV and the defect's own symmetry, at 0 K and without vibrations, dispersion or spin–orbit coupling. It started on that site and was rattled and relaxed, and no other site was searched. PBEsol relaxed the atoms to 0.005 eV/Å without strain, and to 0.01 at each strain of the series. r²SCAN and RPBE each moved the atoms again, without strain. Each method has its own lattice and elastic constants, and its cutoff's middle is 390 eV in PBEsol, 450 eV in r²SCAN and 390 eV in RPBE. Each relaxed cell was searched for lower electronic states of that symmetry. A strained one starts from the unstrained structure and magnetic order, so another form may come lower under strain. Dipoles come from the stress less the perfect supercell's, averaged over the defect's own symmetry.", "known_error": "On about 4×4×4 k-points the main method (PBEsol, or RPBE in Fe, Co and Ni) missed 63 measured volumes of solutes and vacancies in elemental metals by just over 25% of their mean size on average, with every clear sign right, which narrowly fails a mark that was set beforehand. It was worst in iron and for both vacancies that were checked, whose contractions came out about twice the measured ones. No compound was checked. The series' departures from straight lines depend on the k-mesh, and are unsure.", "definitions": "Strain and stress are positive in tension. The conventional cell's a lies along x and its b in the plane of x and y, and tensors are listed as xx, yy, zz, yz, xz and xy. The elastic dipole is minus the formation energy's slope in the strain, with the atoms' chemical potentials fixed. The relaxation volume is that energy's slope in the pressure, where 1 Å³ is 6.24 meV/GPa. It's the crystal's change of volume at a fixed number of sites. An atom's listed neighbours are only its nearest, and may leave out bonds that are over about a tenth longer. Under biaxial strain the crystal is a film on the named plane with a free face, and under uniaxial stress a bar along the named direction with free sides, both by linear elasticity.", "notes": [], "host_crystal": {"space_group": "Fm-3m", "a_b_c_Å": {"PBEsol": [4.015, 4.015, 4.015], "r²SCAN": [3.994, 3.994, 3.994], "RPBE": [4.065, 4.065, 4.065]}, "volume_per_atom_Å3": {"PBEsol": 16.18, "r²SCAN": 15.93, "RPBE": 16.8}, "bulk_modulus_GPa": {"PBEsol": 82, "r²SCAN": 92, "RPBE": 76}, "elastic_constants_in_PBEsol_GPa": {"C11": 118, "C12": 64, "C44": 36}}, "structure_in_PBEsol": {"point_group_within_0.04_Å": "m-3m", "in_words": "One Mg has 12 Al at 2.87 Å, and lies on a site of Al, which in the perfect crystal has 12 neighbours at a mean 2.84 Å.", "nearest_atoms_Å": ["Mg 0.00 0.00 0.00", "Al 2.03 2.03 0.00", "Al 2.03 0.00 2.03", "Al 2.03 0.00 -2.03", "Al -2.03 2.03 0.00", "Al -2.03 -2.03 0.00", "Al 0.00 -2.03 -2.03", "Al -2.03 0.00 2.03", "Al 0.00 2.03 2.03", "Al 0.00 -2.03 2.03", "Al 2.03 -2.03 0.00", "Al -2.03 0.00 -2.03", "Al 0.00 2.03 -2.03"]}, "Bader_charges_and_volumes_in_PBEsol": "Mg +1.46 e and 6.2 Å³", "elastic_dipole_eV": {"PBEsol": [2.5, 2.5, 2.5, 0.0, 0.0, 0.0], "r²SCAN": [3.0, 3.0, 3.0, 0.0, 0.0, 0.0], "RPBE": [2.6, 2.6, 2.6, 0.0, 0.0, 0.0]}, "relaxation_volume_Å3": {"PBEsol": 4.9, "r²SCAN": 5.3, "RPBE": 5.4}, "slopes_of_the_formation_energy": {"meV_per_%_of_biaxial_strain": {"(1 1 1)": {"PBEsol": -28, "r²SCAN": -36, "RPBE": -28}}, "meV_per_%_of_strain_under_uniaxial_stress": {"[1 0 0]": {"PBEsol": -8, "r²SCAN": -10, "RPBE": -8}}}, "agreement_of_the_methods": "Each of the defect's volumes and slopes has 3 methods. Of the 3 that aren't close to zero, they agree on every sign, and their range is a median 23% of the largest size.", "series_in_PBEsol": {"hydrostatic_pressure": {"volume_change_%": [-1.5, 0.0, 1.5], "pressure_GPa": [1.28, 0.0, -1.19], "defect": {"change_in_formation_energy_meV": [38, 0, -38], "mean_distance_from_Mg_to_its_12_nearest_Al_Å": [2.857, 2.871, 2.885]}}, "biaxial_strain_on_(1 1 1)": {"strain_%": [-2.0, -1.0, 0.0, 1.0, 2.0], "stress_GPa": [-3.16, -1.48, 0.0, 1.28, 2.36], "volume_change_per_unit_strain": 1.12, "defect": {"change_in_formation_energy_meV": [70, 32, 0, -24, -45], "mean_distance_from_Mg_to_its_12_nearest_Al_Å": [2.849, 2.86, 2.871, 2.882, 2.893]}}, "uniaxial_stress_along_[1 0 0]": {"strain_%": [-1.0, 0.0, 1.0], "stress_GPa": [-0.74, 0.0, 0.73], "volume_change_per_unit_strain": 0.3, "defect": {"change_in_formation_energy_meV": [10, 0, -5], "mean_distance_from_Mg_to_its_12_nearest_Al_Å": [2.868, 2.871, 2.874]}}}, "run_times": ["PBEsol relaxation, in the DFT code (108 atoms): 12 s on 16 vCPUs (AMD EPYC).", "PBEsol relaxation and search for lower states of the perfect supercell, in the DFT code (108 atoms): 41 s on 16 vCPUs (AMD EPYC).", "PBEsol relaxation and search for lower states, in the DFT code (108 atoms): 197 s on 16 vCPUs (Intel Xeon).", "PBEsol relaxations and searches for lower states under strain of the perfect supercell, in the DFT code, 3 runs (108 atoms): 75 to 304 s each on 16 vCPUs (AMD EPYC).", "PBEsol relaxations and searches for lower states under strain, in the DFT code, 3 runs (108 atoms): 218 to 617 s each on 16 vCPUs (AMD EPYC, Intel Xeon).", "r²SCAN relaxation and search for lower states of the perfect supercell, in the DFT code (108 atoms): 57 s on 16 vCPUs (AMD EPYC).", "r²SCAN relaxation and search for lower states, in the DFT code (108 atoms): 161 s on 16 vCPUs (Intel Xeon).", "RPBE relaxation and search for lower states of the perfect supercell, in the DFT code (108 atoms): 39 s on 16 vCPUs (AMD EPYC).", "RPBE relaxation and search for lower states, in the DFT code (108 atoms): 70 s on 16 vCPUs (AMD EPYC)."]}